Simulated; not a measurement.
{"formula": "La2RhGe6", "space_group": "P-3m1", "property": "orbital make-up of the electronic states", "method": {"name": "r²SCAN, with Löwdin's projections of the states", "program": "our DFT code", "known_error": "In our tests on 61 crystals, our DFT code and VASP agreed within 0.05 eV on a centre and 1 point on a share nine times in ten, but another choice of orbitals often changes a share by 10 to 60% of itself, and typically moves a centre by 0.1 eV, or by 0.3 for an early metal's d and 0.7 for a metal's p."}, "notes": ["Our DFT code projects the states on free atoms' orbitals, made orthogonal by Löwdin's method, and our own script averages over energy, so counts and shares are approximate.", "A shell's centre is the mean energy of the middle 80% of its filled states, over all its element's atoms, and its marks are the means around their 10% and 90% points. Its count includes its share of the bonds, so a formally empty shell has one too.", "Energies are from the Fermi level, and states are counted down to −12 eV, or −17 for La 5d, Ge 4s and Ge 4p. A shell may have gaps between its marks, so its centre is a mean and needn't be a level. Weight in a distant band can pull a mark far out, and the centre too.", "Densities of states are of both spins, and are converged to about 5%, except beside narrow peaks and in dips. Those at the Fermi level are averaged over about 0.1 eV, so beside a steep edge they take in its tail.", "The rest of the states lies in shells that aren't named, such as most elements' outer s, or in no orbital, as between the atoms. Most metals' empty p shells aren't projected on, so their neighbours' counts and shares take in part of that weight.", "The d shell of La is wide enough to take in part of the neighbours' states, so its weight in the filled states and at the Fermi level can be too high.", "The f shell of La is empty in the free atom, so its count is mixed in from other states, and its weight in the filled states and at the Fermi level depends much on the projection."], "structure": {"cell": {"a": 6.223, "c": 5.399}, "sites": [["La", "2d", "1/3", "2/3", 0.1765], ["Rh", "1a", 0, 0, 0], ["Ge", "6i", 0.1731, 0.8269, 0.6815]], "relaxed_in": "r²SCAN", "starting_structure": "a calculated one from the Alexandria database"}, "values": {"filled_shells": {"La 5d": {"electrons_per_atom": 2.2, "centre_eV": -3.58, "lower_mark_eV": -9.0, "upper_mark_eV": -0.7}, "La 4f": {"electrons_per_atom": 0.3, "centre_eV": -1.61, "lower_mark_eV": -5.4, "upper_mark_eV": -0.2}, "Rh 4d": {"electrons_per_atom": 8.4, "centre_eV": -3.01, "lower_mark_eV": -4.9, "upper_mark_eV": -1.3}, "Ge 4s": {"electrons_per_atom": 1.4, "centre_eV": -8.5, "lower_mark_eV": -11.2, "upper_mark_eV": -3.9}, "Ge 4p": {"electrons_per_atom": 2.5, "centre_eV": -3.27, "lower_mark_eV": -7.8, "upper_mark_eV": -0.8}}, "states_at_the_fermi_level_per_eV_per_atom": 0.3, "mean_states_per_eV_per_atom_in_ranges_from_the_fermi_level": {"−1.5 to 0 eV": 0.45, "−0.3 to 0 eV": 0.39, "0 to 0.3 eV": 0.29, "0 to 1.5 eV": 0.53}, "shares_at_the_fermi_level_percent": {"Ge 4p": 49, "La 5d": 18, "Rh 4d": 10, "Ge 4s": 10, "La 4f": 9, "the rest": 4}, "states_at_the_fermi_level_per_eV_per_atom_of_its_element": {"La 5d": 0.24, "La 4f": 0.11, "Rh 4d": 0.28, "Ge 4s": 0.045, "Ge 4p": 0.22}}, "ground_state": {"method": "r²SCAN", "program": "our DFT code", "energy_above_hull_meV_per_atom": 103, "magnetic_order": "none"}, "notes_on_the_results": {"notes": ["Within 1.5 eV of the Fermi level the density of states, per eV and atom and averaged over about 0.1 eV, is highest (0.83) at the upper end of that range. Within 1.5 eV of the Fermi level it is lowest (0.29) at +0.10 eV."]}, "run_times": {"this_property": ["Our DFT code, r²SCAN single point with density of states (9 atoms, 7×7×7 k-mesh, 12×12×12 k-mesh for the density of states): 18 s on 16 vCPUs (AMD EPYC)."]}}